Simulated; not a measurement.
{"property": "capture of carriers at a defect's level", "host": "diamond", "formula": "C", "space_group": "Fd-3m", "defect": "Mg on a site of C next to N on a site of C", "symbol": "Mg_C–N_C", "level": "(+1/0)", "series": ["Capture at the levels of Mg_C–N_C in diamond", "Capture at the (+1/0) level of Mg_C in diamond, alone and with a neighbouring defect", "Capture at the (+1/0) level of N_C in diamond, alone and with a neighbouring defect"], "method": "Every value is calculated by DFT, and not measured, in our plane-wave PAW DFT code. Each is under its method's name: the screened hybrid HSE06; DD-r²SCAN, which is r²SCAN with a share of 1/ε∞ = 0.173 of unscreened exact exchange; the middle-range hybrid HISS; or plain r²SCAN, whose gap is too narrow. The cell has 216 sites, on r²SCAN's lattice, with a shifted 2×2×2 k-mesh and smooth cutoffs centred on 480 eV (HSE06 and HISS) and 510 eV (DD-r²SCAN and r²SCAN). Each charge's start came from a search of many sites, shapes and spins in r²SCAN and HSE06, on an earlier build. HSE06 relaxed those starts. To find two states that a downhill path joins, one charge's structure is then given the other charge and relaxed. Each method relaxed both states at those spins, and followed each along the line through the minima, with closed shells kept unpolarised. Lower electronic states were searched for at both minima's structures, and not at the other points. The points take a looser SCF tolerance than the default, which moved a test's energy by under 0.2 meV. Where the carrier leaves its orbital on the defect, the difference of the two curves is extended as a straight line. Levels have Kumagai and Oba's correction (Phys. Rev. B 89, 195205), and count from that method's own band edges. Cross-sections follow Alkauskas, Yan and Van de Walle (Phys. Rev. B 90, 075202), on each method's anharmonic curves. All take HSE06's electron–phonon coupling with the bands within 26 meV of the edge, uncorrected for the cell's charge, and a point charge's Sommerfeld factor at HSE06's harmonic mean mass. That analysis is by our own code. There is no spin–orbit coupling, dispersion term, vibrational entropy or narrowing of the gap by vibrations.", "lab_check": {"result": "This kind missed most of the marks that were set before it was compared with measurements. Only its levels passed. The figures are HSE06's, mostly for Si, Ge and GaN, and no gate oxide or silicon nitride was checked.", "levels": "Passed in HSE06 and DD-r²SCAN, and missed in the other two. 55 of 57 were found, and missed by 0.13 eV on average (10% of the gap), and by up to 0.67. DD-r²SCAN's missed by 0.13, HISS's by 0.18 and r²SCAN's by 0.28. Differences within a host missed by 0.14 eV, which is 90% of their mean size, though those over 0.2 eV had the right sign in 93% of pairs. The only three in oxides (Ga₂O₃ and ZnO) were all about 0.4 eV too shallow (34 to 71% of their depth). HSE06's gaps of GaN and AlN are 8% too narrow, and the other hybrids' 5 to 16% too wide. Oxides' gaps may be further off.", "relaxation_energies": "Missed. 20 were too large by 0.17 eV on average (53% of the measured mean), as an offset and not a factor, and the other hybrids' were larger still. In GaN about 0.07 eV of that comes from how the measured ones are defined. Changes within a host were good to 28%, and those over 0.1 eV had the right sign in 96% of pairs. Ten phonon energies were 37% too low, largely as they leave out the ions beyond the cell.", "light": "Missed. All 16 energies were too low, by 0.45 eV on average (17%; DD-r²SCAN's missed by 12% and HISS's by 11%) and by up to 1.3 in ZnO, though changes over 0.2 eV within a host all had the right sign. Ten widths in GaN were within 11% on average, but their order was unreliable.", "cross_sections": "Missed badly. 30 of 44 got a value. The 16 that release under three times their relaxation energy were off by a median factor of 10, and by up to 10⁵. The other 14 were off by a median factor of about 6,000, and by up to 10¹⁰ or more, nearly all too low, as were all 7 at attractive centres.", "barriers": "Missed. The cross-sections' own had a value for only 11, which missed by 0.02 eV on average, or as much as their size. Of the 16 classical barriers on the curves, 8 were under 0.1 eV, and the rest were 0.12 to 2.3 eV. So a high barrier or a small cross-section here doesn't show that the real capture is slow."}, "known_error": "A random sample, of 69 levels of 25 defects, was repeated in HSE06 in a cell about twice as large, at one k-point. In gaps over 2 eV the levels moved by 0.3% of the gap on average, the relaxation energies by 1.5% of their mean and the barriers by 5% of theirs. In narrower gaps those were 1.3%, 7% and 27%, the last mostly in a few cases. Cross-sections typically moved under twofold, but at worst by over 10⁵ (in Ge). By the later, fuller set of those repeats, about one in nine distances between the minima, and one in seven Huang–Rhys factors, moved by 10% or more. Searching 26 crossings in all coordinates changed their barriers by about 20% of their mean, and lowered 5 by over 0.1 eV. In a small cell, VASP's HSE06 repeated 172 sums of the two relaxation energies to 0.3% of their mean in the wider gaps, and to 0.5% in the narrower. In one more it ended in another electronic state, and was 55% higher. A barrier that rests on an extended curve is rough. Searching 61 defects again, with three times the random moves, found a lower state at 7 of their 183 stable charges (4%).", "definitions": "Q is the mass-weighted distance along the straight line from the higher charge's minimum (x = 0) to the lower's (x = 1). A charge's relaxation energy is its energy at the other's structure above its own minimum. Its phonon energy is from the cell's curvature along Q about that minimum, and its Huang–Rhys factor counts the phonons in its relaxation. A barrier on the curves is the least classical energy at which the two states meet, with the carrier at its band's edge. Tunnelling or a crossing off the line can make a real activation energy far lower, and a repulsive centre's field adds to it. Marcus's is (released − λ)²/4λ, for the mean relaxation energy λ, where the two are within twofold. A capture is inverted if it releases more than the final charge's relaxation energy. Light's energies are vertical ones, between the level and that band's edge. They're given where they lie in the gap and both charges keep the carrier on the defect, and don't show that it glows. A width is at half height, for a Gaussian. It takes one vibration along the line for all those in the cell, and so is narrower than they would give wherever soft and stiff ones both take part. A cross-section is for direct capture by many phonons alone, into one final structure, and is the coefficient over √(3kT/m), with the density-of-states mass. It leaves out capture through excited or hydrogen-like states, other vibrations, Auger capture and light, so a real one can be far larger. The carrier is taken to be in its band, though many oxides trap holes by themselves. A host's atom between the sites, with an empty site beside it, has sometimes just swung aside by about 1 Å, with its bonds whole. A small v is a vacancy.", "notes_with_values_in_HSE06_unless_they_name_another_method": ["Some of these results are doubtful; see the notes after them."], "band_gap_eV": {"HSE06": 5.3, "DD-r²SCAN": 5.59, "HISS": 6.02, "r²SCAN": 4.36}, "level_above_valence_band_eV": {"HSE06": 1.32, "DD-r²SCAN": 1.44, "HISS": 1.55, "r²SCAN": 0.9}, "distance_between_the_minima_u½Å": {"HSE06": 0.37, "DD-r²SCAN": 0.43, "HISS": 0.49, "r²SCAN": 0.21}, "longest_move_of_an_atom_Å": {"HSE06": 0.05, "DD-r²SCAN": 0.05, "HISS": 0.05, "r²SCAN": 0.03}, "states": [{"charge": 1, "net_spin_μB": 2, "structure_in_HSE06": "One Mg lies on a 4-fold site of C, with 1 N at 1.80 Å and 11 C at 1.87 to 2.55 Å. One N lies 0.30 Å from a 4-fold site of C, with 3 C at 1.49 Å and 1 Mg at 1.80 Å. Those two atoms are 1.80 Å apart. Only an atom's twelve nearest neighbours are counted, and others may be as near as the last.", "relaxation_energy_eV": {"HSE06": 0.14, "DD-r²SCAN": 0.15, "HISS": 0.17}, "phonon_energy_meV": {"HSE06": 91, "DD-r²SCAN": 79, "HISS": 72}, "Huang_Rhys_factor": {"HSE06": 1.5, "DD-r²SCAN": 1.9, "HISS": 2.4}}, {"charge": 0, "net_spin_μB": 1, "structure_in_HSE06": "One Mg lies on a 4-fold site of C, with 1 N at 1.80 Å and 11 C at 1.84 to 2.57 Å. One N lies 0.30 Å from a 4-fold site of C, with 3 C at 1.48 Å and 1 Mg at 1.80 Å. Those two atoms are 1.80 Å apart. Only an atom's twelve nearest neighbours are counted, and others may be as near as the last.", "relaxation_energy_eV": {"HSE06": 0.14, "DD-r²SCAN": 0.17, "HISS": 0.21}, "phonon_energy_meV": {"HSE06": 96, "DD-r²SCAN": 88, "HISS": 87}, "Huang_Rhys_factor": {"HSE06": 1.5, "DD-r²SCAN": 1.9, "HISS": 2.4}}], "electron_capture": {"reaction": "Mg_C–N_C(+1) + e⁻ → Mg_C–N_C(0)", "centre": "attractive", "energy_released_eV": {"HSE06": 3.98, "DD-r²SCAN": 4.14, "HISS": 4.47, "r²SCAN": 3.46}, "barrier_rests_on_an_extended_curve_in": "HSE06, DD-r²SCAN and HISS", "barrier_on_the_curves_eV": {"HSE06": "over 2.5", "DD-r²SCAN": "over 2.5", "HISS": "over 2.5"}, "Marcus's_barrier_eV": {"HSE06": "over 2.5", "DD-r²SCAN": "over 2.5", "HISS": "over 2.5"}, "emitted_light_eV": {"HSE06": 3.83, "DD-r²SCAN": 3.98, "HISS": 4.26}, "its_width_at_0_K_eV": {"HSE06": 0.27, "DD-r²SCAN": 0.29, "HISS": 0.33}, "absorbed_light_that_frees_the_carrier_eV": {"HSE06": 4.12, "DD-r²SCAN": 4.29, "HISS": 4.64}, "doubts_on_the_cross_section": "In HSE06 the capture releases over three times its relaxation energy, where one vibration gives far too little, and other routes usually take over. An attractive centre often captures much faster through its hydrogen-like states.", "direct_multiphonon_cross_section_at_300_K_cm²": {"HSE06": "under 1e-24", "DD-r²SCAN": "under 1e-24", "HISS": "under 1e-24"}, "in_HSE06": {"coupling_eV_per_u½Å": 0.052, "coupling_taken_at": "Mg_C–N_C(0)", "Sommerfeld_factor_at_300_K": 17.0}}, "hole_capture": {"reaction": "Mg_C–N_C(0) + h⁺ → Mg_C–N_C(+1)", "centre": "neutral", "energy_released_eV": {"HSE06": 1.32, "DD-r²SCAN": 1.44, "HISS": 1.55, "r²SCAN": 0.9}, "barrier_on_the_curves_eV": {"HSE06": "over 2.5", "DD-r²SCAN": "over 2.5", "HISS": "over 2.5"}, "Marcus's_barrier_eV": {"HSE06": 2.44, "DD-r²SCAN": "over 2.5", "HISS": 2.46}, "emitted_light_eV": {"HSE06": 1.18, "DD-r²SCAN": 1.29, "HISS": 1.38}, "its_width_at_0_K_eV": {"HSE06": 0.27, "DD-r²SCAN": 0.26, "HISS": 0.27}, "absorbed_light_that_frees_the_carrier_eV": {"HSE06": 1.47, "DD-r²SCAN": 1.61, "HISS": 1.76}, "doubts_on_the_cross_section": "In HSE06 the capture releases over three times its relaxation energy, where one vibration gives far too little, and other routes usually take over. The coupling is that of one of several orbitals of nearly the same energy, so the carrier's own may differ.", "direct_multiphonon_cross_section_at_300_K_cm²": {"HSE06": 2.9e-22, "DD-r²SCAN": 5.8e-24, "HISS": "under 1e-24"}, "in_HSE06": {"coupling_eV_per_u½Å": 0.065, "coupling_taken_at": "Mg_C–N_C(+1)", "Sommerfeld_factor_at_300_K": 1.0, "coefficient_at_300_K_cm³_per_s": 4.3e-15, "cross_section_cm²": {"150 K": 3.2e-22, "450 K": 4.4e-22}, "its_activation_energy_near_300_K_eV": 0.01}}, "agreement_between_methods": {"the_level_lies": {"in the gap's lower half": "HSE06, DD-r²SCAN, HISS and r²SCAN"}, "the_lower_barrier_on_the_curves_is": {"neither, within 0.05 eV or both too high": "HSE06, DD-r²SCAN and HISS"}, "the_electron's_capture_is": {"inverted": "HSE06, DD-r²SCAN and HISS"}, "the_hole's_capture_is": {"inverted": "HSE06, DD-r²SCAN and HISS"}, "range_of_λ_among_the_hybrids_as_percent_of_its_mean": 28}, "atoms_in_HSE06": {"orbital_that_takes_the_carrier": "By Löwdin's projections at x = 0.5 and one k-point, which can make like atoms differ, it has 32% on C6 (mostly p) and 32% on C4 (mostly p), and 8% on the half of the atoms that is furthest from the defect.", "bonds_and_near_distances_that_change_most_Å_from_+1_to_0": ["C6–Mg1 1.866 → 1.836", "C4–Mg1 1.866 → 1.836", "C7–Mg1 2.551 → 2.574", "C9–Mg1 2.602 → 2.580", "C10–C7 1.542 → 1.520", "C8–C11 1.542 → 1.520"], "columns": "atom | place at x = 0, in Å from the defect's middle | move to x = 1, in Å | moments at x = 0 and 1, in μB", "nearest_atoms": ["Mg1 | 0.52 -0.52 0.52 | -0.01 -0.01 0.01 | 0.14 0.07", "N1 | -0.52 0.52 -0.52 | 0.00 0.00 0.00 | 0.00 0.00", "C1 | -1.28 -0.50 -1.28 | 0.01 0.00 0.00 | 0.00 0.00", "C2 | -1.28 1.28 0.50 | 0.01 0.00 0.00 | 0.00 0.00", "C3 | 0.50 1.28 -1.28 | 0.00 -0.01 0.01 | 0.00 0.00", "C4 | 1.62 -1.62 -0.51 | -0.04 0.01 0.01 | 0.33 0.06", "C5 | -0.51 -1.62 1.62 | -0.02 -0.01 0.01 | 0.33 0.39", "C6 | 1.62 0.51 1.62 | -0.04 -0.01 -0.01 | 0.33 0.06", "C7 | 0.56 -2.35 -1.26 | 0.02 -0.01 -0.02 | 0.03 0.00", "C8 | 0.56 1.26 2.35 | 0.02 0.02 0.01 | 0.03 0.00", "C9 | 0.54 -2.36 2.36 | 0.01 0.00 0.00 | 0.03 0.03", "C10 | 1.44 -3.24 -2.15 | -0.01 -0.01 -0.01 | 0.03 0.01", "C11 | 1.44 2.15 3.24 | -0.01 0.01 0.01 | 0.03 0.01"]}, "curves_in_HSE06": {"columns": "x | Q in u½Å | the cell's energy in eV above its own minimum, of Mg_C–N_C(+1) | of Mg_C–N_C(0). Brackets mark a point that the curve leaves out, as one charge's electrons are changing their state there or before it, and a dash one that wasn't obtained.", "points": ["-4.63 | -1.71 | 2.597 | –", "-3.37 | -1.25 | 1.397 | –", "-2.16 | -0.80 | 0.588 | –", "-1.01 | -0.37 | 0.132 | (0.313)", "0.00 | 0.00 | 0.000 | 0.144", "0.25 | 0.09 | 0.009 | 0.082", "0.50 | 0.18 | 0.035 | 0.037", "0.75 | 0.28 | 0.078 | 0.009", "1.00 | 0.37 | 0.141 | 0.000", "1.97 | 0.73 | 0.569 | 0.146", "2.96 | 1.09 | 1.322 | 0.610", "3.94 | 1.46 | 2.409 | 1.408", "4.96 | 1.83 | 3.905 | 2.607"]}, "host_crystal": {"primitive_cell_Å": ["0.0000 1.7799 -1.7799", "-1.7799 -1.7799 0.0000", "0.0000 1.7799 1.7799"], "supercell_matrix": [[-3, 0, 3], [-3, 0, -3], [-3, -6, -3]], "nearest_image_Å": 10.7, "means_over_directions_in_r²SCAN": {"optical_permittivity": 5.78, "static_permittivity": 5.78}, "masses_of_one_band_and_valley_in_HSE06": {"electron": {"density_of_states": 0.48, "harmonic_mean": 0.37}, "hole": {"density_of_states": 0.61, "harmonic_mean": 0.33}}}, "notes_on_the_results": {"notes_with_values_in_HSE06_unless_they_name_another_method": ["In r²SCAN Mg_C–N_C(0) has a partly filled level, so its values are less sure.", "In r²SCAN the two states didn't keep one localised orbital and their own minima along the line, so there are no curves."]}, "run_times": ["HSE06 relaxation and search for lower electronic states in our DFT code, 3 runs (216 atoms): 34 to 57 s each on one H100.", "HSE06 in our DFT code: both charges' relaxations, the points of both curves, and the searches for lower electronic states (216 atoms): 342 s on one H100.", "HSE06 relaxation of the perfect supercell, and band edges in the primitive cell, in our DFT code (216 atoms): 11 s on one H200.", "HSE06 electron–phonon couplings with the band edges in our DFT code (216 atoms): 201 s on one H100.", "DD-r²SCAN in our DFT code: both charges' relaxations, the points of both curves, and the searches for lower electronic states (216 atoms): 406 s on one H100.", "DD-r²SCAN relaxation of the perfect supercell, and band edges in the primitive cell, in our DFT code (216 atoms): 16 s on one H200.", "HISS in our DFT code: both charges' relaxations, the points of both curves, and the searches for lower electronic states (216 atoms): 395 s on one H100.", "HISS relaxation of the perfect supercell, and band edges in the primitive cell, in our DFT code (216 atoms): 32 s on one H200.", "r²SCAN in our DFT code: both charges' relaxations, the points of both curves, and the searches for lower electronic states (216 atoms): 1,833 s on 32 vCPUs (AMD EPYC 9755).", "r²SCAN relaxation of the perfect supercell, and band edges in the primitive cell, in our DFT code (216 atoms): 22 s on 32 vCPUs (AMD EPYC)."]}